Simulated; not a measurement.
{"formula": "Cs2PbBr2Cl4", "space_group": "I4/mmm", "property": "Bader charges", "method": {"name": "r²SCAN+rVV10, with Bader's analysis of the density", "program": "our DFT code", "known_error": "In our tests on over 100 crystals, our DFT code's and VASP's mean charges of an element differed by 0.01 e in the median, and by about 0.3 e at most, in perchlorates, where our DFT code's match a calculation with all the electrons."}, "notes": ["A Bader charge is not an oxidation state: in a salt it's usually smaller, and in an alloy it also counts how the atoms share the space.", "Our own script averages the atoms' charges, and gives any maximum of the density on a bond between two like atoms of a non-metal or metalloid to those atoms.", "The values leave out spin–orbit coupling."], "caution": "The crystal's structure or ground state is in some doubt; see the notes after the results.", "values": {"mean_charges_e": {"Cs": 0.87, "Pb": 1.64, "Br": -0.49, "Cl": -0.6}, "mean_basin_volumes_Å3": {"Cs": 37.0, "Pb": 16.9, "Br": 36.5, "Cl": 32.2}}, "structure": {"cell": {"a": 7.553, "c": 10.264}, "sites": [["Cs", "4d", 0, 0.5, 0.25], ["Pb", "2a", 0, 0, 0], ["Br", "4e", 0, 0, 0.2603], ["Cl", "8h", 0.24, 0.24, 0]], "relaxed_in": "r²SCAN+rVV10", "starting_structure": "a calculated one from the Alexandria database"}, "ground_state": {"method": "r²SCAN+rVV10", "program": "our DFT code", "energy_above_hull_meV_per_atom": 8, "magnetic_order": "none"}, "notes_on_the_results": {"notes": ["The remaining notes are on the crystal's structure and ground state.", "At its size, the gap in r²SCAN+rVV10 is typically 20 to 40% too narrow, by our tests, and can be under half the real one."]}, "run_times": {"this_property": ["Our DFT code, r²SCAN+rVV10 single point with Bader charges (9 atoms, 5×5×5 k-mesh): 8 s on 4 vCPUs (AMD EPYC)."]}}